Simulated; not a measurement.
{"formula": "BaLa2(Te3O8)(TeO3)2", "space_group": "C2/c", "property": "effective masses", "method": {"name": "r²SCAN without spin–orbit coupling or phonons, as the bare bands' conductivity masses, averaged over each edge's carriers at 300 K", "program": "The DFT code and BoltzTraP2 26.3.1"}, "notes": ["A carrier's mass is the harmonic mean over directions.", "The distance to the next band is the least at one k-point, among the states within 0.1 eV of the edge.", "Spin–orbit coupling on its heavy atoms can change the masses markedly.", "Coordinates of k are in the reciprocal axes of the conventional cell.", "The remaining notes are on the crystal's structure and ground state.", "The gap in r²SCAN is typically 20 to 30% too narrow, by our tests."], "caution": "Some of these results are doubtful; see the notes after them.", "structure": {"cell": {"a": 19.132, "b": 6.056, "c": 13.326, "beta": 107.97}, "sites": [["Ba", "4c", 0.25, 0.25, 0], ["La", "8f", 0.1746, 0.2251, 0.6692], ["Te", "4e", 0, 0.7063, 0.25], ["Te", "8f", 0.0541, 0.2521, 0.03], ["Te", "8f", 0.1423, 0.2455, 0.3397], ["O", "8f", 0.0599, 0.0987, 0.7071], ["O", "8f", 0.0647, 0.4639, 0.587], ["O", "8f", 0.0819, 0.2891, 0.9052], ["O", "8f", 0.1489, 0.1621, 0.1087], ["O", "8f", 0.1683, 0.2405, 0.4857], ["O", "8f", 0.2015, 0.4836, 0.3202], ["O", "8f", 0.2118, 0.0307, 0.3291]], "relaxed_in": "r²SCAN", "starting_structure": "a calculated one from the Materials Project"}, "values": {"electron_mass_mₑ": 4.1, "electron_masses_by_direction_mₑ": {"along b": 1.9, "at 6° from the normal to the ab plane": 7.4, "at 6° from a": 17}, "electron_density_of_states_mass_mₑ": 4.8, "effective_density_of_conduction_states_at_300_K_per_cm3": 2.7e+20, "conduction_bottom_at": "near k = (0.05, 0.49, −0.04)", "distance_to_the_next_conduction_band_eV": 0.0, "hole_mass_mₑ": 2.7, "hole_masses_by_direction_mₑ": {"along b": 1.8, "at 18° from the normal to the bc plane": 2.1, "at 18° from c": 13}, "hole_density_of_states_mass_mₑ": 2.9, "effective_density_of_valence_states_at_300_K_per_cm3": 1.3e+20, "valence_top_at": "Γ", "distance_to_the_next_valence_band_eV": 0.0}, "ground_state": {"method": "r²SCAN", "program": "dft", "energy_above_hull_meV_per_atom": 0, "magnetic_order": "none"}, "notes_on_the_results": {"on_the_method": {"known_error": "We have no test on bands as narrow as its electrons', whose masses depend strongly on the functional, and whose real carriers often hop as small polarons, while in our tests the holes' masses of nine semiconductors were 13% off HSE06's."}}, "run_times": {"this_property": ["r²SCAN single point with band energies, 7 runs (44 atoms, 16 k-points): from 12 s (bands at 1 k-point) to 2.7 min (bands at 193 k-points) on 16 vCPUs (AMD EPYC), summing to 9.3 min.", "BoltzTraP2, band interpolation and Boltzmann transport (44 atoms, 10 bands, 413 irreducible k-points): 16 s on 4 vCPUs (Intel Xeon).", "Together these used 2.5 vCPU-hours."]}}